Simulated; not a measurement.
{"formula": "Sr2RhPdH6", "space_group": "I4/mmm", "property": "orbital make-up of the electronic states", "method": {"name": "r²SCAN, with Löwdin's projections of the states", "program": "our DFT code", "known_error": "In our tests on 61 crystals, our DFT code and VASP agreed within 0.05 eV on a centre and 1 point on a share nine times in ten, but another choice of orbitals often changes a share by 10 to 60% of itself, and typically moves a centre by 0.1 eV, or by 0.3 for an early metal's d and 0.7 for a metal's p."}, "notes": ["Our DFT code projects the states on free atoms' orbitals, made orthogonal by Löwdin's method, and our own script averages over energy, so counts and shares are approximate.", "A shell's centre is the mean energy of the middle 80% of its filled states, over all its element's atoms, and its marks are the means around their 10% and 90% points. Its count includes its share of the bonds, so a formally empty shell has one too.", "Energies are from the Fermi level, and states are counted down to −12 eV. A shell may have gaps between its marks, so its centre is a mean and needn't be a level. Weight in a distant band can pull a mark far out, and the centre too.", "Densities of states are of both spins, and are converged to about 5%, except beside narrow peaks and in dips. Those at the Fermi level are averaged over about 0.1 eV, so beside a steep edge they take in its tail.", "The rest of the states lies in shells that aren't named, such as most elements' outer s, or in no orbital, as between the atoms. Most metals' empty p shells aren't projected on, so their neighbours' counts and shares take in part of that weight.", "The empty d shell of Sr is projected on for the shares, and not for the counts.", "The d shell of Sr is wide enough to take in part of the neighbours' states, so its weight at the Fermi level can be too high."], "structure": {"cell": {"a": 5.342, "c": 7.763}, "sites": [["Sr", "4d", 0, 0.5, 0.25], ["Rh", "2a", 0, 0, 0], ["Pd", "2b", 0, 0, 0.5], ["H", "4e", 0, 0, 0.2261], ["H", "8h", 0.2364, 0.2364, 0]], "relaxed_in": "r²SCAN", "starting_structure": "a calculated one from the Alexandria database"}, "values": {"filled_shells": {"Rh 4d": {"electrons_per_atom": 8.5, "centre_eV": -3.35, "lower_mark_eV": -6.6, "upper_mark_eV": -2.1}, "Pd 4d": {"electrons_per_atom": 9.5, "centre_eV": -3.12, "lower_mark_eV": -5.4, "upper_mark_eV": -1.7}, "H 1s": {"electrons_per_atom": 1.3, "centre_eV": -5.81, "lower_mark_eV": -7.5, "upper_mark_eV": -2.7}}, "states_at_the_fermi_level_per_eV_per_atom": 0.14, "mean_states_per_eV_per_atom_in_ranges_from_the_fermi_level": {"−1.5 to 0 eV": 0.14, "−0.3 to 0 eV": 0.12, "0 to 0.3 eV": 0.14, "0 to 1.5 eV": 0.14}, "shares_at_the_fermi_level_percent": {"Sr 4d": 31, "Rh 4d": 30, "H 1s": 16, "Pd 4d": 10, "the rest": 13}, "states_at_the_fermi_level_per_eV_per_atom_of_its_element": {"Sr 4d": 0.21, "Rh 4d": 0.4, "Pd 4d": 0.14, "H 1s": 0.036}}, "ground_state": {"method": "r²SCAN", "program": "our DFT code", "energy_above_hull_meV_per_atom": 0, "magnetic_order": "none"}, "notes_on_the_results": {"notes": ["Within 1.5 eV of the Fermi level the density of states, per eV and atom and averaged over about 0.1 eV, is highest (0.21) at the lower end of that range. Within 1.5 eV of the Fermi level it is lowest (0.081) at −0.60 eV."]}, "run_times": {"this_property": ["Our DFT code, r²SCAN single point with density of states, 2 runs (10 atoms, 9×9×9 k-mesh, 17×17×17 k-mesh for the density of states): 8 to 12 s each on 16 vCPUs.", "Of these, the runs added for the analysis of the shells (methods run: r²SCAN) used 2.1 vCPU-minutes.", "Of these, the runs added for the analysis of the Fermi level (methods run: r²SCAN) used 3.2 vCPU-minutes.", "A calculation may also rest on runs that weren't added for it."]}}